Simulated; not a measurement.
{"material": "Mg on AlN(10-10)", "family": "contacts to nitride semiconductors", "design": {"semiconductor": "AlN", "face": "(10-10)", "contact": "Mg"}, "name": "Mg on AlN(10-10)", "semiconductor": "AlN", "semiconductor_face": "(10-10)", "contact": "Mg", "contact_structure": "hcp", "contact_space_group": "P6_3/mmc", "spin": "none, so any magnetic order is left out", "terminating_element": null, "segregated_element": null, "method": "Periodic cells of alternating semiconductor and contact, each with two interfaces and its own orientation of the contact, which takes the strain. The learned potential PET-MAD chose each cell's endings and arrangement. Our DFT code then relaxed all but the semiconductor's middle in r²SCAN (PAW, 480 eV). A barrier joins r²SCAN's Fermi level to the bulk's HSE06 band edges through the electrostatic potential in that middle, with spin–orbit coupling in the valence edge. It and the interface energy are means of the cell's two interfaces. The interface energy is against the bulk semiconductor and the strained contact, whose strain energy is the learned potential's, at the chemical potentials given, which are in the middle of any range that is left free, and against the pure element for any added atoms. That with no reservoir has each cell at the potentials that favour it least, of those that the two crystals allow. A relaxation has settled once its forces are under 0.12 eV/Å and the next step promises under 0.03 eV, or once they are under 0.35 eV/Å and two steps have gained under 0.03 eV.", "check_against_measurements": {"summary": "This method failed its comparison with measurements on such contacts. Against published electron barriers of 13 contacts on GaN and AlN, it was 1.16 eV off (root mean square), though studies of n-type and p-type layers differ by more than that among themselves. Within one study, the difference between two contacts was 1.00 eV off, which is worse than the 0.42 eV of predicting none. AlGaN₂, BN, most compounds and interface energies are unchecked. That comparison came before the search was made to favour stoichiometric faces, and a rerun of most of its cases was still worse than predicting none. The calculated gaps of GaN and AlN are 3.15 and 5.61 eV, against a measured 3.43 (Liu et al., MRS Proceedings) and 6.02 (Physical Review B 82, 075208, 2010). So these values are this method's, and aren't known to be a real contact's.", "properties": {}}, "notes": ["with one cell, the barrier is that of the arrangement found, and another search could give a different one", "every interface is clean and at 0 K; the search lets the outer 3 to 4 Å of each crystal mix, which for a reactive metal can take up most or all of the contact, as that may be only 11 Å thick", "the search is short and can miss the lowest arrangement, and the barriers have no image lowering or band bending", "the k-mesh is shifted to leave out the zone's centre, so states at a band's very edge aren't sampled; a negative barrier means that the Fermi level lies in the band, and its size is rough", "VASP supplied the band edges' small steps from the k-mesh to the true extrema, and the spin–orbit shift", "in choosing the cells, any more or less N than a stoichiometric face has was priced at whichever end of the semiconductor's range of chemical potentials favours it least"], "electron_barrier_eV": 2.77, "hole_barrier_eV": 2.84, "hse06_band_gap_eV": 5.61, "interface_energy_J_per_m2": 1.2, "interface_energy_with_no_reservoir_J_per_m2": 1.2, "values_are": "means over the cells", "cells_without_a_result": 0, "barrier_standard_error_eV": 0.27, "barrier_standard_error_is": "from the 0.27 eV by which such a contact's cells usually scatter", "chemical_potentials_against_the_elements_eV": {"Al": -1.63, "N": -1.63, "Mg": 0.0}, "cells": [{"contact_face": "(10-10)", "contact_strains_percent": [-2.4, -3.5], "area_angstrom2": 30.9, "formula": "Al36Mg20N36", "electron_barrier_eV": 2.77, "hole_barrier_eV": 2.84, "interface_energy_J_per_m2": 1.2, "k_mesh": [6, 6, 1], "largest_force_eV_per_angstrom": 0.083, "relaxation_settled": true, "thickest_mixed_layer_angstrom": 0.0, "contact_atoms": 20, "contact_atoms_over_3.6_angstrom_from_the_semiconductors": 12, "structure_from_the_learned_potential": {"lattice_angstrom": [[3.106, 4.974, 0.0], [-3.106, 4.974, 0.0], [0.013, 0.01, 38.453]], "species": ["Mg", "Mg", "Mg", "Mg", "Mg", "Mg", "Al", "Al", "N", "N", "N", "N", "Al", "Al", "Al", "Al", "N", "N", "N", "N", "Al", "Al", "Al", "N", "Al", "N", "Al", "N", "Al", "N", "Al", "N", "Al", "N", "Al", "N", "Al", "N", "Al", "N", "Al", "N", "Al", "N", "Al", "N", "Al", "N", "Al", "N", "Al", "N", "Al", "N", "Al", "N", "Al", "N", "Al", "N", "Al", "N", "Al", "Al", "N", "N", "N", "N", "Al", "Al", "Al", "Al", "N", "N", "N", "N", "Al", "Al", "Mg", "Mg", "Mg", "Mg", "Mg", "Mg", "Mg", "Mg", "Mg", "Mg", "Mg", "Mg", "Mg", "Mg"], "cartesian_positions_angstrom": [[1.546, 2.772, -15.903], [-1.56, 2.772, -15.903], [1.542, 5.236, -14.092], [-1.564, 5.236, -14.092], [-0.008, 7.674, -13.15], [-0.008, 2.7, -13.15], [-0.002, 4.945, -11.171], [-0.002, 9.918, -11.171], [-0.001, 8.067, -11.161], [-0.001, 3.093, -11.161], [1.551, 5.581, -10.338], [-1.555, 5.581, -10.338], [-1.554, 7.476, -10.31], [1.552, 7.476, -10.31], [1.552, 4.974, -8.501], [-1.554, 4.974, -8.501], [1.552, 3.081, -8.518], [-1.554, 3.081, -8.518], [-0.001, 5.572, -7.63], [-0.001, 0.598, -7.63], [-0.0, 2.498, -7.616], [-0.0, 7.471, -7.616], [0.0, 4.986, -5.819], [-0.0, 3.088, -5.832], [0.0, 0.012, -5.819], [-0.0, 8.062, -5.832], [-1.553, 2.501, -4.931], [1.553, 5.576, -4.931], [1.553, 2.501, -4.931], [-1.553, 5.576, -4.931], [1.553, 4.988, -3.138], [1.553, 3.089, -3.138], [-1.553, 4.988, -3.138], [-1.553, 3.089, -3.138], [0.0, 2.501, -2.242], [0.0, 0.602, -2.242], [0.0, 7.475, -2.242], [0.0, 5.576, -2.242], [0.0, 0.014, -0.448], [0.0, 8.062, -0.448], [0.0, 4.988, -0.448], [0.0, 3.089, -0.448], [1.553, 2.501, 0.448], [-1.553, 5.576, 0.448], [-1.553, 2.501, 0.448], [1.553, 5.576, 0.448], [-1.553, 4.988, 2.242], [-1.553, 3.089, 2.242], [1.553, 4.988, 2.242], [1.553, 3.089, 2.242], [0.0, 7.475, 3.138], [0.0, 5.576, 3.138], [0.0, 2.501, 3.138], [0.0, 0.602, 3.138], [0.0, 4.988, 4.931], [0.0, 3.089, 4.931], [0.0, 0.014, 4.931], [0.0, 8.062, 4.931], [-1.553, 2.5, 5.819], [1.553, 5.576, 5.832], [1.553, 2.5, 5.819], [-1.553, 5.576, 5.832], [1.554, 4.986, 7.616], [-1.552, 4.986, 7.616], [1.554, 3.087, 7.63], [-1.552, 3.087, 7.63], [0.001, 0.597, 8.518], [0.001, 5.57, 8.518], [0.001, 2.49, 8.502], [0.001, 7.464, 8.502], [0.002, 9.965, 10.31], [0.002, 4.992, 10.31], [0.002, 3.096, 10.336], [0.002, 8.07, 10.336], [1.554, 5.584, 11.161], [-1.552, 5.584, 11.161], [1.553, 7.436, 11.172], [-1.552, 7.436, 11.172], [1.557, 5.195, 13.148], [-1.549, 5.195, 13.148], [-0.003, 7.732, 14.088], [-0.003, 2.758, 14.088], [0.009, 5.266, 15.894], [0.009, 0.292, 15.894], [1.558, 2.786, 16.898], [-1.548, 2.786, 16.898], [-1.546, 5.276, 18.72], [1.56, 5.276, 18.72], [0.006, 2.79, 19.724], [0.006, 7.763, 19.724], [0.005, 0.3, 21.545], [0.005, 5.273, 21.545]]}, "structure_relaxed_in_r2scan": {"lattice_angstrom": [[3.106, 4.974, 0.0], [-3.106, 4.974, 0.0], [0.008, 0.008, 38.366]], "species": ["Mg", "Mg", "Mg", "Mg", "Mg", "Mg", "Al", "Al", "N", "N", "N", "N", "Al", "Al", "Al", "Al", "N", "N", "N", "N", "Al", "Al", "Al", "N", "Al", "N", "Al", "N", "Al", "N", "Al", "N", "Al", "N", "Al", "N", "Al", "N", "Al", "N", "Al", "N", "Al", "N", "Al", "N", "Al", "N", "Al", "N", "Al", "N", "Al", "N", "Al", "N", "Al", "N", "Al", "N", "Al", "N", "Al", "Al", "N", "N", "N", "N", "Al", "Al", "Al", "Al", "N", "N", "N", "N", "Al", "Al", "Mg", "Mg", "Mg", "Mg", "Mg", "Mg", "Mg", "Mg", "Mg", "Mg", "Mg", "Mg", "Mg", "Mg"], "cartesian_positions_angstrom": [[1.55, 2.768, -15.869], [-1.556, 2.768, -15.869], [1.55, 5.238, -14.082], [-1.556, 5.238, -14.082], [-0.002, 7.677, -13.146], [-0.002, 2.704, -13.146], [-0.001, 4.967, -11.196], [-0.001, 9.941, -11.196], [-0.001, 8.085, -11.15], [-0.001, 3.111, -11.15], [1.552, 5.592, -10.328], [-1.554, 5.592, -10.328], [-1.554, 7.49, -10.316], [1.552, 7.49, -10.316], [1.552, 4.984, -8.52], [-1.553, 4.984, -8.52], [1.552, 3.091, -8.507], [-1.553, 3.091, -8.507], [-0.0, 5.577, -7.627], [-0.0, 0.604, -7.627], [-0.0, 2.504, -7.622], [-0.0, 7.478, -7.622], [-0.0, 4.987, -5.831], [-0.0, 3.089, -5.825], [-0.0, 0.014, -5.831], [-0.0, 8.062, -5.825], [-1.553, 2.501, -4.931], [1.553, 5.576, -4.931], [1.553, 2.501, -4.931], [-1.553, 5.576, -4.931], [1.553, 4.988, -3.138], [1.553, 3.089, -3.138], [-1.553, 4.988, -3.138], [-1.553, 3.089, -3.138], [0.0, 2.501, -2.242], [0.0, 0.602, -2.242], [0.0, 7.475, -2.242], [0.0, 5.576, -2.242], [0.0, 0.014, -0.448], [0.0, 8.062, -0.448], [0.0, 4.988, -0.448], [0.0, 3.089, -0.448], [1.553, 2.501, 0.448], [-1.553, 5.576, 0.448], [-1.553, 2.501, 0.448], [1.553, 5.576, 0.448], [-1.553, 4.988, 2.242], [-1.553, 3.089, 2.242], [1.553, 4.988, 2.242], [1.553, 3.089, 2.242], [0.0, 7.475, 3.138], [0.0, 5.576, 3.138], [0.0, 2.501, 3.138], [0.0, 0.602, 3.138], [0.0, 4.988, 4.931], [0.0, 3.089, 4.931], [0.0, 0.014, 4.931], [0.0, 8.062, 4.931], [-1.553, 2.5, 5.831], [1.553, 5.575, 5.826], [1.553, 2.5, 5.831], [-1.553, 5.575, 5.826], [1.553, 4.99, 7.623], [-1.553, 4.99, 7.623], [1.553, 3.089, 7.628], [-1.553, 3.089, 7.628], [0.0, 0.602, 8.509], [0.0, 5.576, 8.509], [0.0, 2.496, 8.521], [0.0, 7.47, 8.521], [0.0, 9.975, 10.319], [0.0, 5.001, 10.319], [0.0, 3.104, 10.33], [0.0, 8.077, 10.33], [1.553, 5.596, 11.153], [-1.552, 5.596, 11.153], [1.553, 7.452, 11.199], [-1.552, 7.452, 11.199], [1.554, 5.193, 13.15], [-1.552, 5.193, 13.15], [0.001, 7.727, 14.088], [0.001, 2.754, 14.088], [0.003, 5.259, 15.875], [0.003, 0.286, 15.875], [1.556, 2.778, 16.887], [-1.55, 2.778, 16.887], [-1.549, 5.267, 18.692], [1.557, 5.267, 18.692], [0.004, 2.781, 19.682], [0.004, 7.754, 19.682], [0.005, 0.294, 21.488], [0.005, 5.267, 21.488]]}}], "run_times": ["structure search with the learned potential PET-MAD (92 atoms): 372 s on 16 vCPUs (AMD EPYC).", "r²SCAN relaxation in our DFT code (92 atoms): 208 s on 16 vCPUs (AMD EPYC).", "r²SCAN single point in our DFT code (92 atoms): 145 s on 16 vCPUs (AMD EPYC)."]}